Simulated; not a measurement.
{"formula": "Sr3NiInO6", "space_group": "C2/c", "property": "magnetic ordering temperature, exchange couplings and magnons", "method": {"name": "r²SCAN+U (U = 2.4 eV on Ni) fit to collinear orders' energies, with a classical Monte Carlo", "program": "The DFT code and UppASD 6.0.2", "known_error": "On oxides and fluorides with a U it was mostly too low, and came within a quarter of the measured ordering temperature for 7 of 9 in our first test but only 1 of 11 in a second, where it gave 0.1 to 2 times the measured one, and it was far too high for a ferromagnetic iodide."}, "notes": ["These values belong to the calculated collinear order, which may well not be the real one, and another order would have others.", "The couplings are from the energies of collinear orders, with the relaxed crystal held. 16 runs were made, in cells of up to 44 atoms. The k-meshes have 36 to 75 points.", "The Curie–Weiss temperature is much rougher than an ordering temperature, and can have the wrong sign where couplings compete.", "A coupling's neighbours are the number of such pairs that an atom of its first site has, on average.", "With the same couplings, quantum spins S would have mean-field and Curie–Weiss temperatures (S + 1)/S times as large as these classical ones.", "With a U the couplings and magnons may still be too strong. Classical spins order too low, which can hide that in the temperature.", "The remaining notes are on the crystal's structure and ground state.", "In our tests on oxides, the gap in r²SCAN with a U missed measured ones by 0.5 eV on average, and was about as often too wide as too narrow.", "r²SCAN+U can choose the wrong magnetic order, or give one to a crystal that really has none."], "caution": "Some of these results are doubtful; see the notes after them.", "structure": {"cell": {"a": 9.063, "b": 9.616, "c": 6.85, "beta": 92.45}, "sites": [["Sr", "4e", 0, 0.1192, 0.25], ["Sr", "8f", 0.1865, 0.4333, 0.3794], ["Ni", "4c", 0.25, 0.25, 0], ["In", "4e", 0, 0.7446, 0.25], ["O", "8f", 0.0696, 0.3469, 0.0451], ["O", "8f", 0.1258, 0.0929, 0.9136], ["O", "8f", 0.2221, 0.3214, 0.7048]], "relaxed_in": "r²SCAN+U (U = 2.4 eV on Ni)", "starting_structure": "a calculated one from the Alexandria database"}, "values": {"curie_temperature_K": null, "mean_field_temperature_K": 8.3, "curie_weiss_temperature_K": 8.3, "model_keeps_the_order": true, "magnon_bandwidth_meV": 9.3, "mean_spins_with_what_they_induce_μB": {"Ni": 1.0}, "chief_couplings": [{"pair": "Ni–Ni", "distance_Å": 5.56, "neighbours": 2, "J_meV": 0.63}, {"pair": "Ni–Ni", "distance_Å": 5.8, "neighbours": 2, "J_meV": 0.07}, {"pair": "Ni–Ni", "distance_Å": 5.9, "neighbours": 4, "J_meV": 0.04}, {"pair": "Ni–Ni", "distance_Å": 6.61, "neighbours": 2, "J_meV": 0.26}, {"pair": "Ni–Ni", "distance_Å": 6.61, "neighbours": 2, "J_meV": 0.2}, {"pair": "Ni–Ni", "distance_Å": 6.85, "neighbours": 2, "J_meV": -0.15}]}, "ground_state": {"method": "r²SCAN+U", "program": "dft", "energy_above_hull_meV_per_atom": 0, "magnetic_order": "ferromagnetic", "kind_of_order_is_decided_in_this_method": false}, "notes_on_the_results": {"notes": ["They are fitted to E = −Σ J e·e over pairs of unit vectors, so a positive J favours parallel spins. There are 7 couplings, out to 9.1 Å, which take in those of longer bonds. Of the couplings, 1 is too small to tell from none, and taken as none. The fit misses the energies by 0.00 meV per spin, where those energies span 2.3 meV per spin.", "All of one atom's couplings add up to: Ni +2.16 meV.", "Cooled in UppASD, the model ends in a spiral or canted state, under 0.01 meV per spin below this order. That gain is only 0.4% of the cooled state's energy. In that state the Ni–Ni pairs at 5.56 Å that are parallel in this order have a mean cosine of +0.98, and the Ni–Ni pairs at 6.85 Å that are parallel in this order have a mean cosine of +0.76. That is so near to this order that it counts as the same.", "In a classical Monte Carlo (UppASD) it orders at 5.0 K, against 8.3 K in mean field. In one direction the order has next to no stiffness, so the Monte Carlo's figure depends much on the shape of the sample that was simulated, and isn't given as a value.", "The magnons are from linear spin-wave theory without anisotropy, and some spins twist almost freely, at least in one direction, so no stiffness is given for the long waves.", "The remaining notes are on the crystal's structure and ground state.", "The magnetic order is undecided, since the lowest states are too close to rank with confidence.", "The gap depends on the order: in r²SCAN+U and on the same k-points, another state, with opposed spins and no net moment, has a gap that is 0.17 eV wider."]}, "run_times": {"this_property": ["r²SCAN+U single point, 16 runs (spin-polarised): from 17 s (22 atoms, 75 k-points) to 56 s (44 atoms, 36 k-points) on 16 vCPUs (AMD EPYC), summing to 9.2 min.", "UppASD, classical Heisenberg Monte Carlo temperature scan with the model's ground state and spin waves (2 spins and 14 couplings per cell, supercells of some thousands of spins): 3.3 min on 16 vCPUs (Intel Xeon).", "Together these used 3.3 vCPU-hours."]}}